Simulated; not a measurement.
{"formula": "La2SbO2", "space_group": "I4/mmm", "property": "orbital make-up of the electronic states", "method": {"name": "r²SCAN, with Löwdin's projections of the states", "program": "our DFT code", "known_error": "In our tests on 61 crystals, our DFT code and VASP agreed within 0.05 eV on a centre and 1 point on a share nine times in ten, but another choice of orbitals often changes a share by 10 to 60% of itself, and typically moves a centre by 0.1 eV, or by 0.3 for an early metal's d and 0.7 for a metal's p."}, "notes": ["Our DFT code projects the states on free atoms' orbitals, made orthogonal by Löwdin's method, and our own script averages over energy, so counts and shares are approximate.", "A shell's centre is the mean energy of the middle 80% of its filled states, over all its element's atoms, and its marks are the means around their 10% and 90% points. Its count includes its share of the bonds, so a formally empty shell has one too.", "What a shell has below the lowest energy that is counted, as in the 2s bands of N, O and F, is left out, so its count can be short.", "Energies are from the Fermi level, and states are counted down to −12 eV, or −17 for Sb 5s. A shell may have gaps between its marks, so its centre is a mean and needn't be a level. Weight in a distant band can pull a mark far out, and the centre too.", "Densities of states are of both spins, and are converged to about 5%, except beside narrow peaks and in dips. Those at the Fermi level are averaged over about 0.1 eV, so beside a steep edge they take in its tail.", "The rest of the states lies in shells that aren't named, such as most elements' outer s, or in no orbital, as between the atoms. Most metals' empty p shells aren't projected on, so their neighbours' counts and shares take in part of that weight.", "The d shell of La is wide enough to take in part of the neighbours' states, so its weight in the filled states and at the Fermi level can be too high.", "The f shell of La is empty in the free atom, so its count is mixed in from other states, and its weight in the filled states and at the Fermi level depends much on the projection.", "These states are calculated without spin–orbit coupling, which would split Sb 5p."], "values": {"filled_shells": {"La 5d": {"electrons_per_atom": 1.4, "centre_eV": -3.73, "lower_mark_eV": -5.7, "upper_mark_eV": -1.1}, "La 4f": {"electrons_per_atom": 0.2, "centre_eV": -3.09, "lower_mark_eV": -4.4, "upper_mark_eV": -0.9}, "Sb 5s": {"electrons_per_atom": 1.7, "centre_eV": -8.46, "lower_mark_eV": -8.9, "upper_mark_eV": -7.4}, "Sb 5p": {"electrons_per_atom": 3.7, "centre_eV": -1.43, "lower_mark_eV": -2.6, "upper_mark_eV": -0.6}, "O 2p": {"electrons_per_atom": 4.7, "centre_eV": -3.92, "lower_mark_eV": -4.6, "upper_mark_eV": -3.0}}, "states_at_the_fermi_level_per_eV_per_atom": 0.17, "mean_states_per_eV_per_atom_in_ranges_from_the_fermi_level": {"−1.5 to 0 eV": 0.43, "−0.3 to 0 eV": 0.17, "0 to 0.3 eV": 0.18, "0 to 1.5 eV": 0.13}, "shares_at_the_fermi_level_percent": {"Sb 5p": 72, "La 5d": 15, "La 4f": 5, "O 2p": 3, "Sb 5s": 2, "the rest": 4}, "states_at_the_fermi_level_per_eV_per_atom_of_its_element": {"La 5d": 0.062, "La 4f": 0.019, "Sb 5s": 0.013, "Sb 5p": 0.61, "O 2p": 0.013}}, "structure": {"cell": {"a": 4.053, "c": 14.049}, "sites": [["La", "4e", 0, 0, 0.3373], ["Sb", "2a", 0, 0, 0], ["O", "4d", 0, 0.5, 0.25]], "relaxed_in": "r²SCAN", "starting_structure": "a calculated one, made by putting other elements into a structure from the Materials Project or the Crystallography Open Database and relaxing it with the learned potential PET-OMat"}, "ground_state": {"method": "r²SCAN", "program": "our DFT code", "energy_above_hull_meV_per_atom": 17, "magnetic_order": "none"}, "notes_on_the_results": {"notes": ["Within 1.5 eV of the Fermi level the density of states, per eV and atom and averaged over about 0.1 eV, is highest (1.34) at −1.15 eV. It stays above half of that from −1.28 to −0.98 eV. Within 1.5 eV of the Fermi level it is lowest (0.000) at the upper end of that range.", "The remaining notes are on the crystal's structure and ground state.", "The crystal lies 17 meV per atom above another structure of this formula, one from our own calculations in space group Cmce."]}, "run_times": {"this_property": ["Our DFT code, r²SCAN single point with density of states (5 atoms, 9×9×9 k-mesh, 17×17×17 k-mesh for the density of states): 15 s on 16 vCPUs (Intel Xeon)."]}}